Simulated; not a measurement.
{"formula": "Y3Cu4Al2", "space_group": "C2/m", "property": "orbital make-up of the electronic states", "method": {"name": "r²SCAN, with Löwdin's projections of the states", "program": "our DFT code", "known_error": "In our tests on 61 crystals, our DFT code and VASP agreed within 0.05 eV on a centre and 1 point on a share nine times in ten, but another choice of orbitals often changes a share by 10 to 60% of itself, and typically moves a centre by 0.1 eV, or by 0.3 for an early metal's d and 0.7 for a metal's p."}, "notes": ["Our DFT code projects the states on free atoms' orbitals, made orthogonal by Löwdin's method, and our own script averages over energy, so counts and shares are approximate.", "A shell's centre is the mean energy of the middle 80% of its filled states, over all its element's atoms, and its marks are the means around their 10% and 90% points. Its count includes its share of the bonds, so a formally empty shell has one too.", "Energies are from the Fermi level, and states are counted down to −12 eV, or −17 for Y 4d and Al 3p. A shell may have gaps between its marks, so its centre is a mean and needn't be a level. Weight in a distant band can pull a mark far out, and the centre too.", "Densities of states are of both spins, and are converged to about 5%, except beside narrow peaks and in dips. Those at the Fermi level are averaged over about 0.1 eV, so beside a steep edge they take in its tail.", "The rest of the states lies in shells that aren't named, such as most elements' outer s, or in no orbital, as between the atoms. Most metals' empty p shells aren't projected on, so their neighbours' counts and shares take in part of that weight.", "The d shell of Y is wide enough to take in part of the neighbours' states, so its weight in the filled states and at the Fermi level can be too high."], "values": {"filled_shells": {"Y 4d": {"electrons_per_atom": 2.2, "centre_eV": -2.15, "lower_mark_eV": -5.0, "upper_mark_eV": -0.3}, "Cu 3d": {"electrons_per_atom": 9.7, "centre_eV": -3.3, "lower_mark_eV": -3.9, "upper_mark_eV": -2.6}, "Al 3p": {"electrons_per_atom": 2.6, "centre_eV": -2.29, "lower_mark_eV": -5.3, "upper_mark_eV": -0.3}}, "states_at_the_fermi_level_per_eV_per_atom": 0.64, "mean_states_per_eV_per_atom_in_ranges_from_the_fermi_level": {"−1.5 to 0 eV": 0.56, "−0.3 to 0 eV": 0.63, "0 to 0.3 eV": 0.58, "0 to 1.5 eV": 0.58}, "shares_at_the_fermi_level_percent": {"Y 4d": 48, "Al 3p": 25, "Cu 3d": 8, "the rest": 19}, "states_at_the_fermi_level_per_eV_per_atom_of_its_element": {"Y 4d": 0.92, "Cu 3d": 0.11, "Al 3p": 0.72}}, "structure": {"cell": {"a": 10.638, "b": 4.277, "c": 8.201, "beta": 113.36}, "sites": [["Y", "2a", 0, 0, 0], ["Y", "4i", 0.3637, 0, 0.303], ["Cu", "4i", 0.0848, 0, 0.4189], ["Cu", "4i", 0.2722, 0, 0.9311], ["Al", "4i", 0.3347, 0, 0.6637]], "relaxed_in": "r²SCAN", "starting_structure": "a calculated one from the Alexandria database"}, "ground_state": {"method": "r²SCAN", "program": "our DFT code", "energy_above_hull_meV_per_atom": 38, "magnetic_order": "none"}, "notes_on_the_results": {"notes": ["Within 1.5 eV of the Fermi level the density of states, per eV and atom and averaged over about 0.1 eV, is highest (0.79) at +0.90 eV. It stays above half of that from −1.28 to +1.18 eV. Within 1.5 eV of the Fermi level it is lowest (0.37) at +1.30 eV."]}, "run_times": {"this_property": ["Our DFT code, r²SCAN single point with density of states (9 atoms, 10×10×10 k-mesh, 18×18×18 k-mesh for the density of states): 92 s on 16 vCPUs (AMD EPYC)."]}}